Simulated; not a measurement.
{"formula": "IrIn3Sn", "space_group": "C2/m", "property": "electric field gradients and quadrupole couplings", "method": {"name": "r²SCAN", "program": "dft", "known_error": "These runs use's own PAW data, which differ from the ground state's."}, "notes": ["The gradients are for atoms at rest. Vzz is the tensor's principal value of largest size. A coupling is the size of eQVzz/h, for the isotope's tabulated quadrupole moment Q (Stone, IAEA, INDC(NDS)-0833, 2021). A site's number counts its element's sites in the structure's order.", "Spin–orbit coupling is left out, which can move the gradients at and beside Ir, In and Sn. In our tests it moved some heavy elements' by next to nothing, and Bi's in Bi₂Se₃ by over half.", "The remaining notes are on the crystal's structure and ground state.", "r²SCAN puts grey tin, the reference for Sn, about 0.1 eV per atom too far below white tin, the metal (against the real difference in Mehl et al., arXiv:2010.07168). So a metal's formation energy can be about 0.1 eV too high for each Sn atom, as our fit to measured intermetallics also finds, with a wide scatter. That changes its energy above the hull only where elemental Sn is a competing phase."], "caution": "Some of these results are doubtful; see the notes after them.", "values": {"sites": {"Ir": {"Vzz_1e21_V_per_m2": -5.59, "asymmetry": 0.03, "Vzz_axis": "at 78° to its shortest bond (to In)", "isotope": "191Ir", "quadrupole_coupling_size_MHz": 110, "highest_NQR_line_MHz": 55.1}, "In1": {"Vzz_1e21_V_per_m2": 22.4, "asymmetry": 0.34, "isotope": "115In", "quadrupole_coupling_size_MHz": 417, "highest_NQR_line_MHz": 68.9}, "In2": {"Vzz_1e21_V_per_m2": 18.8, "asymmetry": 0.32, "isotope": "115In", "quadrupole_coupling_size_MHz": 350, "highest_NQR_line_MHz": 57.9}, "Sn": {"Vzz_1e21_V_per_m2": 15.9, "asymmetry": 0.18}}}, "structure": {"cell": {"a": 10.689, "b": 8.35, "c": 6.774, "beta": 127.12}, "sites": [["Ir", "4i", 0.2427, 0, 0.1208], ["In", "4i", 0.4433, 0, 0.658], ["In", "8j", 0.2242, 0.1877, 0.7598], ["Sn", "4i", 0.0628, 0, 0.278]], "relaxed_in": "r²SCAN", "starting_structure": "a calculated one from the Alexandria database"}, "ground_state": {"method": "r²SCAN", "program": "dft", "energy_above_hull_meV_per_atom": 126, "magnetic_order": "none"}, "notes_on_the_results": {"notes": ["By Löwdin's projections in the DFT code, Ir's d orbitals hold 8.26 electrons, and dxy + dx²−y² − (dxz + dyz)/2 − dz² is −0.02, with z along the axis of Vzz. These counts move charge from anions to cations, so they compare only between sites with like neighbours, and to about 0.03 electron. A positive imbalance makes Vzz more positive, but uneven p orbitals, which aren't counted, often outweigh it.", "The gradient at Ir is less sure than the known error says.", "At In1, In2 and Sn, a coarser mesh of k-points may change the gradient by up to a quarter, or by 0.04 × 10²¹ V/m² where it is small."]}, "run_times": {"this_property": ["r²SCAN single point with electric field gradients (10 atoms, 12×12×12 k-mesh): 48 s on 16 vCPUs (Intel Xeon).", "r²SCAN single point with electric field gradients on a coarser k-mesh as a check (10 atoms, 768 k-points): 1.7 min on 4 vCPUs (Intel Xeon).", "r²SCAN single point (10 atoms, 360 k-points): 21 s on 16 vCPUs (Intel Xeon).", "Together these used 25 vCPU-minutes."]}}